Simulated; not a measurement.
{"formula": "Ba5SrO6", "space_group": "C2/m", "property": "point defect", "of": {"defect": "interstitial Ba"}, "method": {"name": "HSE06 supercell at one k-point, with the atoms held where r²SCAN left them after a search in PBEsol, and corrected for its size", "program": "VASP 6.6.1, with our DFT code for the band gap and the permittivities, and pydefect 0.10.1 for the correction", "known_error": "This sort of defect wasn't checked systematically, but donors' levels deeper than 0.1 eV were 0.3 eV from measured ones on average, and anion vacancies' 0.5 eV."}, "notes": ["Charges from +2 to 0 were calculated, in a supercell of 48 atoms whose images lie 10.3 Å apart. There, at one mean-value k-point, away from Γ, VASP relaxed six defect structures with PBEsol, and then, with r²SCAN, the best at each charge that the defect held. A relaxation stops, often at its first step in the second functional, once it is predicted to gain under 4 meV more in the first or 8 meV in the second, and that gain is counted. One that runs out of steps may have up to 50 meV left. The size correction (after Kumagai and Oba) uses a static permittivity of 47 to 50 by axis.", "Only its likeliest places were calculated, so a lower one may have been missed. Only the nearest neighbours are listed, so longer bonds may be left out.", "The remaining notes are on the crystal's structure and ground state.", "The gap in r²SCAN is typically 20 to 30% too narrow, by our tests."], "caution": "Some of these results are doubtful; see the notes after them.", "values": {"host_band_gap_eV": 3.48, "stable_charges": [2, 1, 0], "further_charges_may_be_stable": true, "transition_levels": [{"charges": "+2/+1", "above_valence_band_eV": null, "below_conduction_band_eV": null}, {"charges": "+1/0", "above_valence_band_eV": null, "below_conduction_band_eV": null}]}, "structure": {"cell": {"a": 6.717, "b": 11.636, "c": 6.706, "beta": 109.49}, "sites": [["Ba", "2a", 0, 0, 0], ["Ba", "4g", 0, 0.3355, 0], ["Ba", "4h", 0, 0.1672, 0.5], ["Sr", "2d", 0, 0.5, 0.5], ["O", "4i", 0.2611, 0, 0.7452], ["O", "8j", 0.2415, 0.3398, 0.7439]], "relaxed_in": "r²SCAN", "starting_structure": "a calculated one from the Alexandria database"}, "ground_state": {"method": "r²SCAN", "program": "our DFT code", "energy_above_hull_meV_per_atom": 13, "magnetic_order": "none"}, "notes_on_the_results": {"notes": ["VASP then ran HSE06 on three of the defect's structures and on the perfect cell, with the atoms held. Those are the states that were stable in r²SCAN or might become so, and the hybrid hasn't tested any other charge. The valence-band top is the perfect cell's highest level, moved by r²SCAN's step from its k-point to the true top, and the gap of 3.5 eV is HSE06's by our DFT code.", "A carrier is widely spread in the hybrid. In so small a cell its exchange with itself and the size correction then make its level too deep, so that isn't settled.", "As the Fermi level rises through the gap, the defect's charge goes from +2 to +1, then 0. (+2/+1) isn't settled, and came out 3.39 eV above the valence-band top and 0.09 eV below the conduction-band bottom. (+1/0) isn't settled, and came out 3.46 eV above the valence-band top and 0.02 eV below the conduction-band bottom. No negative state was found to be stable in the gap.", "Counting from the valence-band top, the study from r²SCAN's energies, in the same gap, has (+2/+1) shallow, about 0.011 eV from the conduction-band bottom by a hydrogen-like model; (+1/0) shallow, under 0.01 eV from the conduction-band bottom by a hydrogen-like model.", "At a charge of +2, it has 4 O at 2.42 to 2.47 Å, and 3 Ba atoms have moved 0.7 Å away from it. At a charge of +1, with one unpaired electron and 43% of the atoms' spin on seven Ba, it has 4 O at 2.43 to 2.49 Å, and 3 Ba atoms have moved 0.6 to 0.8 Å away from it. At a charge of 0, it has 4 O at 2.45 to 2.51 Å and 1 Sr at 2.97 Å, and one Ba atom has moved 0.8 Å away from it.", "At a charge of +1 and 0 a carrier has a wide orbital, which in so small a cell gains up to 0.13 eV too much by exchange with itself, so it may be bound that much less.", "No run was made at a negative charge, since the search stops where PBEsol shows no level of the defect's own for more electrons, so such a state isn't ruled out.", "HSE06 often makes so wide a gap too narrow, by a few tenths of an eV or, in the widest, by over 2 eV, so levels may lie further from one edge or both than is given, and one just inside the true gap may be missed."]}, "run_times": {"this_property": ["Our DFT code, r²SCAN single point (12 atoms, 36 k-points): 8 s on 4 vCPUs (Intel Xeon 6975P-C).", "Our DFT code, HSE06 single point with band energies (12 atoms, 36 k-points, bands at 1 k-point): 40 s on 16 vCPUs (AMD EPYC).", "Our DFT code, r²SCAN single point with band energies (12 atoms, 100 k-points, bands at 4 k-points): 15 s on 4 vCPUs (Intel Xeon Platinum 8124M).", "Our DFT code, r²SCAN DFPT Γ-point phonons, permittivity and Born charges with their ground state (12 atoms, 4×4×4 k-mesh, further k-points of its own for the field's response): 95 s on 4 vCPUs (Intel Xeon 6975P-C).", "pydefect, finite-size charge corrections, 8 runs: 1 to 2 s each on 4 vCPUs (AMD EPYC), summing to 15 s.", "Its runs, timed or not, include those on the perfect crystal, and the semilocal search for the defect's structures."]}}